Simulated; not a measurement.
{"formula": "La2Zn3", "space_group": "Fdd2", "property": "optical response and colour of a metal", "method": {"name": "r²SCAN", "program": "dft", "known_error": "In our tests on 21 metals, its reflectance near 633 nm missed the measured one by 4 percentage points in the median, but by 19 to 28 in copper, TiN and AuAl₂, and in an earlier test by 38 in VN."}, "notes": ["The spectrum is that of independent particles, without local fields or spin–orbit coupling. The free electrons' damping isn't calculated, but taken as 0.1 eV. The transitions between bands are smeared by 0.1 eV, and their lifetimes, which would smooth peaks and dips, are left out.", "A reflectance is a flat surface's at normal incidence, and the colour is that of its mirror reflection in daylight. They and ε are means over polarisations. The film is free-standing and has that mean ε, and the sunlight is AM1.5G. The sphere is far smaller than the wavelength, and a value for a range is a mean over photon energy.", "r²SCAN misplaces the f levels of La, so the transitions from or to them are unreliable.", "The lowest plasmon is taken as the first energy at which ε₁ rises through zero with an ε₂ under 2, or under 5 if that zero is sharp. The strongest peak of energy loss can lie far higher. Over 8 eV ε₁ often grazes zero, so the plasmon can be many eV wide, and another zero could have counted. Its energy hasn't been tested against measurement."], "caution": "The crystal's structure or ground state is in some doubt; see the notes after the results.", "values": {"unscreened_plasma_energy_of_free_electrons_eV": 2.44, "least_unscreened_plasma_energy_over_polarisations_eV": 2.12, "polarisation_of_plasmon_and_onset": "along a", "lowest_plasmon_eV": 11.73, "interband_onset_eV": null, "reflectance_percent": {"450 nm": 61, "550 nm": 66, "633 nm": 65, "650 nm": 65}, "permittivity_at_633_nm": {"ε1": -10, "ε2": 20}, "interband_ε2": {"0.5 eV": 96, "0.75 eV": 74, "1 eV": 52, "1.25 eV": 42, "1.5 eV": 29, "2 eV": 20, "3 eV": 7.9, "5 eV": 7.2}, "plasmonic_quality_−ε1/ε2_at_633_nm": 0.5, "colour_CIELAB": {"L*": 85, "a*": -2, "b*": 4, "C*": 4}, "sunlight_absorbed_by_an_opaque_piece_percent": 33, "daylight_through_a_10_nm_film_percent": 24, "width_of_hyperbolic_range_eV": 0.0, "absorption_of_a_small_sphere_in_water_um2_per_um3": {"400 to 700 nm": 20, "700 to 1350 nm": 4.0}, "mean_interband_ε2_from_800_to_2500_nm": 55}, "structure": {"cell": {"a": 9.843, "b": 16.199, "c": 5.961}, "sites": [["La", "16b", 0.0848, 0.2032, 0], ["Zn", "8a", 0, 0, 0.2334], ["Zn", "16b", 0.0827, 0.1251, 0.4923]], "relaxed_in": "r²SCAN", "starting_structure": "a guess, made by putting other elements into a known structure and scaling its cell"}, "ground_state": {"method": "r²SCAN", "program": "dft", "energy_above_hull_meV_per_atom": 67, "magnetic_order": "none"}, "notes_on_the_results": {"notes": ["The free electrons' plasma energy is 2.44 eV (2.7 along a, 2.1 along b and 2.4 along c). The plasmon is given for light polarised along a, where the crystal conducts best. With the transitions between bands, the lowest plasmon lies at 11.73 eV, where that polarisation's ε₁ rises through zero and ε₂, with the free electrons' part, is 0.53.", "For light polarised along a, the ε₂ of the transitions between bands is already over 1 at 0.3 eV, the lowest energy that is looked at, so no onset is given. A clear window, in which it stays under 1 just above the plasmon, is looked for only where the plasmon lies under 5 eV.", "At 633 nm, depending on the polarisation, it reflects 68% along a, 60% along b and 67% along c, a contrast of 7 points by the unrounded values.", "The absorption of a small sphere of it in water has no strong, clear peak between 0.5 and 5 eV, but rises to 69 μm² per μm³ by 5 eV. The sphere's plasmon needs ε₁ near −3.5 and a small ε₂.", "From 4.20 eV to 4.80 eV, ε₁ is negative for one polarisation and positive for another, and that is the widest of several such stretches. But to count as hyperbolic it has to be larger in size than ε₂ in both, and no such range is 0.05 eV wide. Within that stretch it comes nearest at 4.64 eV, where ε is −1.5 + 5.1i along a, 0.47 + 7.5i along b and −1.6 + 6.1i along c.", "The remaining notes are on the crystal's structure and ground state.", "The crystal's relaxation moved far from the starting structure.", "Another structure of this formula, one from Alexandria in space group Cmcm, lies 33 meV per atom below the crystal."]}, "run_times": {"this_property": ["r²SCAN single point with independent-particle optics (10 atoms, 288 k-points, 144-point k-mesh for the optics, 175 bands, k·p interpolation between the k-points): 3.9 min on 4 vCPUs (Intel Xeon)."]}}